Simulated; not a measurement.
{"material": "amorphous Hf₆₅Si₂₂Y₁₃ oxide", "family": "amorphous high-κ oxides", "design": {"base": "Hf", "second": "Si", "second_percent": 22, "third": "Y", "third_percent": 13, "fourth": null, "fourth_percent": 0, "nitrogen": 0}, "nominal_atomic_percent": {"Hf": 22.15, "O": 65.93, "Si": 7.5, "Y": 4.43}, "method": "One cell of this glass, which learned potentials quenched from the melt and DFT then relaxed. One cell's values scatter about the glass's. Springs kept the hot anions from pairing. So fast a quench leaves more disorder than a real glass has, and the composition may really crystallise or unmix. VASP then calculated the cells in r²SCAN+rVV10 at one k-point, without spin. A cell counts as relaxed if no force is over 0.15 eV/Å. A learned potential proposes how the ions follow a strain or a field, and directions in which it slides are pinned. That can leave one cell's modulus a fifth too high. The moduli are Voigt's averages, an upper bound. Neighbours are counted within 1.32 times the cation's usual distance to its three nearest anions, and their means are over the cations. The mean bond length averages each kind of bond's median. The formation energy is from the elements' crystals and molecules, whose runs had their own cutoff and k-meshes, with no correction. The electrons' responses are plain r²SCAN's. The spectrum is of independent electrons on a finer mesh, with the empty bands raised by HSE06's shift. Tauc's line is fitted where α is 30,000 to 200,000 per cm, and no gap is given where it ends well below the cells' lowest transitions. The index is at 633 nm, from ε∞ in a finite field, with that spectrum's dispersion.", "check_against_measurements": {"summary": "Against measurements on dense films and bulk glasses of oxides and oxynitrides, this method's mean error, and its root-mean-square error in a change, were: density 1% low and 5% (45 cases); Young's modulus 18% low and 21% (29 cases); index 1% high and 3% (34 cases); dielectric constant κ 3% low and 37% (76 cases); Tauc gap 13% low and 23% (31 cases, and 1 with no value). Over amorphous materials of all sorts, they were 1% high and 2% for 50 bond lengths, and 1% high and 13% for 53 coordination numbers. No formation energy or thermal conductivity was compared.", "properties": {"density": {"bar": "met", "least_change_taken_as_resolved": "12%"}, "Young's modulus": {"bar": "missed, with an error in a change of 21% (23% among films), against a bar of 11% and 64% for predicting no change", "least_change_taken_as_resolved": "26%"}, "refractive index": {"bar": "missed, with an error in a change of 4.1% among films, against a bar of 3.5% and 19% for predicting no change", "least_change_taken_as_resolved": "7%"}, "dielectric constant κ": {"bar": "missed, with an error in a change of 37% (45% among films), against a bar of 15% and 90% for predicting no change", "least_change_taken_as_resolved": "57%"}, "Tauc gap": {"bar": "missed, with an error in a change of 23%, against a bar of 9% and 39% for predicting no change", "least_change_taken_as_resolved": "26%"}, "mean bond length": {"bar": "missed, with an error in a change of 2.7% among films, against a bar of 2% and 22% for predicting no change", "least_change_taken_as_resolved": "4%"}, "mean coordination number": {"bar": "missed, with an error in a change of 13% (15% among films), against a bar of 10% and 69% for predicting no change", "least_change_taken_as_resolved": "17%"}}}, "atoms_in_the_cell": {"Hf": 22, "O": 66, "Si": 8, "Y": 4}, "density_g_per_cm3": 7.444, "youngs_modulus_gpa": 133.69, "mean_coordination": 5.853, "mean_bond_length_angstrom": 2.063, "formation_energy_ev_per_atom": -3.561, "static_dielectric_constant": 14.459, "refractive_index": 1.961, "tauc_gap_ev": 5.59, "bulk_modulus_gpa": 102.211, "shear_modulus_gpa": 52.141, "electronic_dielectric_constant": 3.75, "hse06_gap_between_levels_at_gamma_ev": 5.439, "failures": [], "structure_from_the_learned_potential": {"cubic_cell_side_angstrom": 10.776, "positions_angstrom": {"Hf": [[10.587, 2.559, 9.946], [7.475, 7.866, 0.077], [2.343, 10.401, 5.554], [1.692, 3.567, 7.172], [1.306, 6.299, 9.048], [0.332, 8.051, 0.924], [7.071, 2.594, 10.17], [8.785, 5.042, 1.041], [1.911, 4.445, 0.802], [7.424, 4.236, 4.792], [3.321, 1.836, 9.898], [8.649, 10.526, 1.25], [0.537, 2.076, 2.176], [1.835, 9.731, 9.166], [5.107, 4.145, 7.435], [3.271, 4.347, 3.96], [2.719, 10.245, 1.948], [5.428, 9.906, 6.476], [5.444, 9.237, 3.08], [10.667, 0.862, 7.084], [10.526, 4.589, 4.188], [5.45, 1.659, 4.71]], "O": [[10.238, 9.393, 2.461], [4.122, 4.773, 5.753], [7.246, 6.524, 1.726], [6.749, 5.39, 6.455], [1.651, 1.496, 6.33], [1.615, 6.336, 0.342], [6.706, 3.841, 8.576], [10.106, 2.46, 3.788], [5.724, 8.242, 9.693], [1.707, 0.803, 3.016], [4.83, 6.188, 0.023], [4.251, 0.725, 6.009], [3.754, 0.888, 0.887], [3.617, 9.895, 3.866], [1.113, 9.841, 7.261], [1.496, 3.91, 2.792], [10.043, 1.201, 0.835], [10.585, 3.828, 1.008], [7.436, 2.283, 4.014], [4.412, 9.248, 1.403], [3.597, 9.164, 6.697], [0.536, 8.145, 9.504], [8.572, 1.398, 9.081], [8.19, 7.328, 7.111], [5.973, 4.853, 3.508], [9.228, 8.68, 4.928], [1.654, 2.346, 0.382], [5.791, 7.909, 6.028], [7.195, 1.127, 0.849], [1.756, 8.229, 2.531], [9.037, 1.354, 5.945], [9.361, 10.049, 7.824], [3.588, 10.667, 9.215], [5.343, 1.75, 9.688], [6.183, 10.446, 4.615], [1.51, 9.789, 0.416], [0.913, 0.892, 9.102], [2.229, 5.583, 7.424], [8.725, 4.581, 3.075], [0.284, 6.46, 3.953], [0.244, 10.526, 4.962], [7.537, 6.603, 4.463], [1.144, 4.232, 9.493], [9.227, 4.51, 5.706], [6.998, 9.297, 1.728], [4.098, 2.554, 3.723], [5.322, 7.358, 3.349], [8.857, 3.745, 10.088], [8.13, 6.23, 10.047], [1.628, 8.251, 5.286], [4.845, 6.108, 8.153], [6.104, 3.011, 5.989], [8.835, 0.204, 3.485], [10.007, 6.453, 1.312], [6.287, 4.033, 0.699], [10.637, 2.851, 7.805], [7.613, 9.939, 9.99], [3.772, 4.802, 1.939], [3.724, 3.853, 10.512], [3.096, 7.697, 9.147], [3.455, 2.991, 7.997], [1.489, 4.075, 5.247], [6.72, 10.638, 7.743], [2.904, 6.4, 4.134], [10.463, 6.228, 7.897], [9.265, 8.774, 0.331]], "Si": [[6.524, 6.33, 3.162], [4.594, 7.073, 9.447], [7.09, 6.949, 6.03], [4.804, 4.687, 0.656], [8.094, 10.677, 8.609], [9.923, 9.76, 4.014], [1.624, 7.37, 3.904], [8.856, 1.576, 4.389]], "Y": [[10.224, 8.212, 6.788], [5.437, 10.466, 10.623], [8.554, 5.169, 8.102], [3.528, 6.937, 6.268]]}}, "structure_relaxed_by_dft": {"cubic_cell_side_angstrom": 10.746, "positions_angstrom": {"Hf": [[10.561, 2.541, 9.933], [7.468, 7.844, 0.074], [2.327, 10.398, 5.515], [1.668, 3.557, 7.159], [1.315, 6.269, 9.012], [0.341, 8.03, 0.902], [7.042, 2.588, 10.145], [8.763, 5.022, 1.033], [1.901, 4.435, 0.805], [7.387, 4.222, 4.79], [3.276, 1.815, 9.851], [8.633, 10.494, 1.243], [0.557, 2.057, 2.187], [1.866, 9.678, 9.108], [5.08, 4.13, 7.426], [3.247, 4.342, 3.957], [2.72, 10.194, 1.937], [5.39, 9.899, 6.478], [5.455, 9.215, 3.08], [10.62, 0.869, 7.057], [10.482, 4.578, 4.171], [5.424, 1.662, 4.684]], "O": [[10.216, 9.357, 2.459], [4.12, 4.755, 5.733], [7.229, 6.503, 1.716], [6.713, 5.378, 6.442], [1.626, 1.526, 6.29], [1.613, 6.329, 0.336], [6.694, 3.821, 8.543], [10.071, 2.445, 3.778], [5.719, 8.227, 9.659], [1.693, 0.756, 3.042], [4.817, 6.175, 0.031], [4.217, 0.739, 5.988], [3.728, 0.875, 0.877], [3.619, 9.864, 3.856], [1.108, 9.843, 7.227], [1.481, 3.887, 2.794], [10.033, 1.194, 0.836], [10.562, 3.823, 1.006], [7.399, 2.275, 3.992], [4.423, 9.221, 1.402], [3.565, 9.144, 6.686], [0.525, 8.119, 9.422], [8.568, 1.391, 9.069], [8.184, 7.29, 7.11], [5.948, 4.833, 3.492], [9.181, 8.64, 4.928], [1.656, 2.348, 0.409], [5.787, 7.912, 6.025], [7.171, 1.121, 0.847], [1.757, 8.206, 2.51], [8.983, 1.373, 5.939], [9.344, 10.027, 7.807], [3.618, 10.62, 9.171], [5.313, 1.759, 9.658], [6.164, 10.427, 4.621], [1.521, 9.75, 0.385], [1.013, 0.931, 9.075], [2.253, 5.576, 7.4], [8.695, 4.566, 3.064], [0.271, 6.45, 3.936], [0.204, 10.515, 4.967], [7.517, 6.574, 4.456], [1.151, 4.213, 9.464], [9.193, 4.484, 5.695], [7.009, 9.26, 1.738], [4.065, 2.548, 3.695], [5.301, 7.336, 3.354], [8.832, 3.723, 10.071], [8.124, 6.205, 10.016], [1.611, 8.253, 5.261], [4.832, 6.094, 8.135], [6.076, 2.997, 5.978], [8.791, 0.193, 3.475], [9.978, 6.444, 1.313], [6.274, 4.025, 0.704], [10.582, 2.849, 7.792], [7.606, 9.906, 9.974], [3.749, 4.792, 1.941], [3.709, 3.839, 10.479], [3.09, 7.688, 9.13], [3.43, 2.98, 7.975], [1.469, 4.094, 5.241], [6.691, 10.627, 7.744], [2.89, 6.387, 4.121], [10.459, 6.167, 7.845], [9.261, 8.752, 0.317]], "Si": [[6.506, 6.312, 3.151], [4.59, 7.061, 9.426], [7.078, 6.936, 6.024], [4.785, 4.67, 0.661], [8.075, 10.648, 8.594], [9.876, 9.722, 4.009], [1.611, 7.359, 3.89], [8.816, 1.569, 4.373]], "Y": [[10.211, 8.177, 6.786], [5.42, 10.447, 10.58], [8.548, 5.112, 8.068], [3.541, 6.928, 6.236]]}}, "run_times": ["melt and quench on the learned potential PET-MAD-S 1.6 (with VASP's single points, to correct its pressure), 6 runs (97 to 102 atoms): 7,162 to 8,321 s each on 4 vCPUs (AMD EPYC).", "r²SCAN+rVV10 relaxation in VASP, 6 runs (97 to 102 atoms): 331 to 1,565 s each on 16 vCPUs (AMD EPYC, Intel Xeon).", "r²SCAN response to a field in VASP, 4 runs (97 to 102 atoms): 1,129 to 1,805 s each on 16 vCPUs (AMD EPYC, Intel Xeon).", "r²SCAN+rVV10 force constants in VASP, 4 runs (97 to 102 atoms): 681 to 1,827 s each on 16 vCPUs (AMD EPYC, Intel Xeon).", "r²SCAN+rVV10 elastic constants in VASP, 6 runs (97 to 102 atoms): 759 to 1,452 s each on 16 vCPUs (AMD EPYC, Intel Xeon).", "HSE06 levels in VASP, 4 runs (97 to 102 atoms): 171 to 609 s each on 16 vCPUs (AMD EPYC).", "r²SCAN optical spectrum in VASP, 4 runs (97 to 102 atoms): 573 to 972 s each on 16 vCPUs (AMD EPYC, Intel Xeon)."]}